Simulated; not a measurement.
{"formula": "Al2CrO5", "space_group": "C2/c", "property": "band gap and magnetic moments under pressure", "method": {"name": "r²SCAN+U (U = 1 eV on Cr), from cells of slightly less and more volume with the shape and atoms relaxed, at 0 K", "program": "dft", "known_error": "In our tests of r²SCAN on nine mostly stiff crystals without moments, the gap's dE/d ln V was on average 1.0 eV from the measured one and its dE/dP 7 meV per GPa, though a soft crystal's error per GPa can be many times that, and those tests say nothing of a magnet's slopes."}, "notes": ["The remaining notes are on the crystal's structure and ground state.", "r²SCAN+U can choose the wrong magnetic order, or give one to a crystal that really has none."], "caution": "Some of these results are doubtful; see the notes after them.", "values": {"gap_slope_with_pressure_meV_per_GPa": 0.3, "gap_slope_with_log_volume_eV": -0.06, "least_direct_gap_slope_with_log_volume_eV": -0.3, "log_moment_slope_with_log_volume": 0.57, "hydrostatic_bulk_modulus_GPa": 230}, "structure": {"cell": {"a": 9.45, "b": 4.896, "c": 6.751, "beta": 111.66}, "sites": [["Al", "8f", 0.1286, 0.4882, 0.2156], ["Cr", "4a", 0, 0, 0], ["O", "4e", 0, 0.8012, 0.25], ["O", "8f", 0.0843, 0.3472, 0.4467], ["O", "8f", 0.1882, 0.1505, 0.1543]], "relaxed_in": "r²SCAN+U (U = 1 eV on Cr)", "starting_structure": "a calculated one from the Alexandria database"}, "ground_state": {"method": "r²SCAN+U", "program": "dft", "energy_above_hull_meV_per_atom": 50, "band_gap_eV": 0.63, "magnetic_order": "ferromagnetic", "kind_of_order_is_decided_in_this_method": false}, "notes_on_the_results": {"notes": ["With 2% less and more volume (steps of 0.02 in ln V), and the shape and atoms relaxed, in the same magnetic order, the pressure changes by +4.77 and −4.41 GPa, which is a bulk modulus of 230 GPa. Each 1% of volume changes a by 0.40%, b by 0.31% and c by 0.35%, and the angles too.", "The r²SCAN+U gap changes by 0 meV when squeezed and by −2 meV when stretched, so dE/d ln V is −0.06 eV and dE/dP is 0.3 meV per GPa. The two sides differ, so that slope is rough.", "The least direct gap changes by +5 meV when squeezed and by −7 meV when stretched, so its dE/d ln V is −0.30 eV and its dE/dP is 1.3 meV per GPa.", "The integral of the spin density's size, which is 0.31 μB per atom, changes by −1.08% when squeezed and by +1.18% when stretched, so d ln m/d ln V is 0.57. The net moment doesn't change.", "A slope of under 1 eV in the volume is within the method's error, so even its sign is unsure.", "The remaining notes are on the crystal's structure and ground state.", "The magnetic order is undecided, since the lowest states are too close to rank with confidence.", "The gap depends on the order: in r²SCAN+U and on the same k-points, another state, with opposed spins and no net moment, has a gap that is 0.25 eV wider.", "In our tests on oxides of tetravalent or pentavalent Cr, so narrow a gap in r²SCAN with a U was typically a quarter of HSE06's. So it may be several times too narrow, though the only one that we could set against measurement was too wide."]}, "run_times": {"this_property": ["r²SCAN+U relaxation in a fixed cell, 7 runs (16 atoms, 288 k-points, spin-polarised): from 16 s (1 step) to 35 s (4 steps) on 16 vCPUs (AMD EPYC), summing to 3.0 min.", "r²SCAN+U single point with band energies, 3 runs (16 atoms, 288 k-points, spin-polarised): from 16 s to 20 s (both of those: bands at 79 k-points) on 16 vCPUs (AMD EPYC), summing to 55 s.", "Together these used 63 vCPU-minutes."]}}